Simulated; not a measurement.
{"series": "Loss of a proton from Y(III) with 1 × 1-hydroxyethane-1,1-diphosphonate, at a net charge of q", "what_changes": "the net charge q, by protons", "about": "These values are gathered from the members' own records, and the series may have further members that aren't given here. A pair of members is compared in the methods that have both. The methods disagree on it if two put it in opposite orders, each by more than any stated margin, and it's otherwise too close to tell if one is within that margin. Signs are counted likewise. A percentage is null where the mean size is within the margin. Agreement between methods doesn't show that they're right.", "quantities": [{"quantity": "pKa, with 12 outer waters", "methods_and_checks": ["Single points in def2-TZVPD and SMD water, with any CCSD(T) in a local approximation (DLPNO) and near its basis limit, on B3LYP-D4's structures and vibrations of the lowest forms that a learned potential proposed, at 25 °C. Any CCSD(T) has ωB97M-V's outer waters. All methods share their arrangements, which scatter by about 6 kJ/mol a solute, so small differences between members may be chance. Against 183 pKa values of complexes and oxoacids that were measured, or follow from measured constants, ωB97M-V's values with 12 outer waters were 1.6 powers of ten off on average (26% of their mean size), with a mean error of −0.3. The other methods' average misses were: PBE0-D3(BJ) 2.2, r²SCAN-D4 2.6, CCSD(T) 2.1 (on 81). Between like-charged cases that differ only in the ion or the ligand, the 1548 changes were off by 55% of their measured mean size, and 90% of the 1221 of a power of ten or more had the right sign. Within one oxidation state, the 563 changes were off by 80% of their measured mean size, and 85% of the 362 of a power of ten or more had the right sign. The check of ωB97M-V, whose marks were 2 powers of ten, 50% and 85%, was missed. "], "members": [{"member": "q = +2", "note": "[Y(C₂H₇O₇P₂)(H₂O)₆]²⁺ ⇌ [Y(C₂H₆O₇P₂)(H₂O)₆]⁺ + H⁺.", "ωB97M-V": -1.6, "PBE0-D3(BJ)": -3.5, "r²SCAN-D4": -3.4}, {"member": "q = +1", "note": "[Y(C₂H₆O₇P₂)(H₂O)₆]⁺ ⇌ [Y(C₂H₅O₇P₂)(H₂O)₆] + H⁺.", "ωB97M-V": 3.5, "PBE0-D3(BJ)": 3.9, "r²SCAN-D4": 3.2}, {"member": "q = 0", "note": "[Y(C₂H₅O₇P₂)(H₂O)₆] ⇌ [Y(C₂H₄O₇P₂)(H₂O)₄]⁻ + 2 H₂O + H⁺.", "ωB97M-V": 8.9, "PBE0-D3(BJ)": 4.9, "r²SCAN-D4": 6.7}], "agreement": {"margin": 0.5, "all methods": {"on_each_member's_sign": {"agree": 3, "disagree": 0}, "on_each_pair's_order": {"agree": 3, "disagree": 0}}, "PBE0-D3(BJ) against ωB97M-V": {"on_each_member's_sign": {"agree": 3, "disagree": 0}, "on_each_pair's_order": {"agree": 3, "disagree": 0}, "mean_difference": -1.83, "mean_absolute_difference_as_percent_of_the_mean_size": 45.0, "mean_absolute_difference_in_changes_between_members_as_percent_of_their_mean_size": 41.9}, "r²SCAN-D4 against ωB97M-V": {"on_each_member's_sign": {"agree": 3, "disagree": 0}, "on_each_pair's_order": {"agree": 3, "disagree": 0}, "mean_difference": -1.43, "mean_absolute_difference_as_percent_of_the_mean_size": 30.7, "mean_absolute_difference_in_changes_between_members_as_percent_of_their_mean_size": 18.1}}}, {"quantity": "pKa, with no outer waters", "methods_and_checks": ["Single points in def2-TZVPD and SMD water, with any CCSD(T) in a local approximation (DLPNO) and near its basis limit, on B3LYP-D4's structures and vibrations of the lowest forms that a learned potential proposed, at 25 °C. Each species' form was chosen by ωB97M-V, allowing for outer waters, and so needn't be its lowest without them, or in another method. Against 184 pKa values of complexes and oxoacids that were measured, or follow from measured constants, ωB97M-V's values with no outer waters were 3.7 powers of ten off on average (61% of their mean size), with a mean error of −1.6. The other methods' average misses were: PBE0-D3(BJ) 3.7, r²SCAN-D4 3.6, LC-ωPBE-D3(BJ) 3.8, CCSD(T) 4.3 (on 98). Between like-charged cases that differ only in the ion or the ligand, the 1583 changes were off by 91% of their measured mean size, and 87% of the 1256 of a power of ten or more had the right sign. Within one oxidation state, the 564 changes were off by 118% of their measured mean size, and 85% of the 363 of a power of ten or more had the right sign. The check of ωB97M-V, whose marks were 2 powers of ten, 50% and 85%, was missed. "], "members": [{"member": "q = +2", "note": "[Y(C₂H₇O₇P₂)(H₂O)₆]²⁺ + H₂O ⇌ [Y(C₂H₆O₇P₂)(H₂O)₇]⁺ + H⁺.", "ωB97M-V": -3.2, "PBE0-D3(BJ)": 0.0, "r²SCAN-D4": -2.3, "LC-ωPBE-D3(BJ)": 0.4}, {"member": "q = +1", "note": "[Y(C₂H₆O₇P₂)(H₂O)₇]⁺ ⇌ [Y(C₂H₅O₇P₂)(H₂O)₆] + H₂O + H⁺.", "ωB97M-V": 2.6, "PBE0-D3(BJ)": 4.0, "r²SCAN-D4": 3.6, "LC-ωPBE-D3(BJ)": 4.1}, {"member": "q = 0", "note": "[Y(C₂H₅O₇P₂)(H₂O)₆] ⇌ [Y(C₂H₄O₇P₂)(H₂O)₄]⁻ + 2 H₂O + H⁺.", "ωB97M-V": 5.6, "PBE0-D3(BJ)": 7.8, "r²SCAN-D4": 7.8, "LC-ωPBE-D3(BJ)": 6.8}], "agreement": {"margin": 0.5, "all methods": {"on_each_member's_sign": {"agree": 2, "disagree": 0, "too_close_to_tell": 1}, "on_each_pair's_order": {"agree": 3, "disagree": 0}}, "PBE0-D3(BJ) against ωB97M-V": {"on_each_member's_sign": {"agree": 2, "disagree": 0, "too_close_to_tell": 1}, "on_each_pair's_order": {"agree": 3, "disagree": 0}, "mean_difference": 2.27, "mean_absolute_difference_as_percent_of_the_mean_size": 59.6, "mean_absolute_difference_in_changes_between_members_as_percent_of_their_mean_size": 20.5}, "r²SCAN-D4 against ωB97M-V": {"on_each_member's_sign": {"agree": 3, "disagree": 0}, "on_each_pair's_order": {"agree": 3, "disagree": 0}, "mean_difference": 1.37, "mean_absolute_difference_as_percent_of_the_mean_size": 36.0, "mean_absolute_difference_in_changes_between_members_as_percent_of_their_mean_size": 14.8}, "LC-ωPBE-D3(BJ) against ωB97M-V": {"on_each_member's_sign": {"agree": 2, "disagree": 0, "too_close_to_tell": 1}, "on_each_pair's_order": {"agree": 3, "disagree": 0}, "mean_difference": 2.1, "mean_absolute_difference_as_percent_of_the_mean_size": 55.3, "mean_absolute_difference_in_changes_between_members_as_percent_of_their_mean_size": 27.3}}}]}